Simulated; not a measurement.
{"formula": "Sc6PdCu2", "space_group": "Immm", "property": "relaxed structure and formation energy", "method": {"name": "r²SCAN", "program": "dft", "known_error": "On alloys and other crystals with few anions or none in our tests, it missed measured formation enthalpies by 0.05 eV per atom and volumes by 1.5% on average. Its competing phases and elements may have used any of our builds. Put on one zero, their energies agreed within 0.13 meV per atom in nine of ten, but about one magnetic run in fifty ended in another state."}, "notes": ["A learned potential took the relaxation's first steps, and DFT finished it. No distortion of lower symmetry was looked for, except any that an order of spins or orbitals brings, so the crystal may be unstable against one.", "The hull is built from a list of measured and predicted phases of these elements, in the same method. Most of those were relaxed by a learned potential and then loosely by DFT, which in a few left the potential's cell as it was.", "In our tests the cohesive energies of 22 transition metals missed by 0.4 eV per atom on average, and a compound carries its elements' errors in proportion.", "The states at the Fermi level are averaged over about 0.1 eV.", "A label such as Sc1 counts that element's sites, in the structure's order.", "The formation energy is relative to hcp Sc (ferromagnetic in r²SCAN, unlike the real metal; the moments lower that metal by about 40 meV per Sc atom), fcc Pd (ferromagnetic in r²SCAN, unlike the real metal; the moments lower that metal by about 10 meV per Pd atom) and fcc Cu.", "Our list of phases has no other structure of this formula, so none was compared."], "caution": "Some of these results are doubtful; see the notes after them.", "structure": {"cell": {"a": 8.8, "b": 8.899, "c": 9.128}, "sites": [["Sc", "8l", 0, 0.3254, 0.284], ["Sc", "8m", 0.1806, 0, 0.2676], ["Sc", "8n", 0.1971, 0.2491, 0], ["Pd", "2a", 0, 0, 0], ["Pd", "2d", 0.5, 0, 0.5], ["Cu", "4e", 0.3598, 0, 0], ["Cu", "4h", 0, 0.129, 0.5]], "relaxed_in": "r²SCAN", "before_relaxation": {"source": "a calculated one from the Alexandria database", "space_group": "Immm", "cell": {"a": 8.772, "b": 8.992, "c": 9.162}, "sites": [["Sc", "8l", 0, 0.3249, 0.2823], ["Sc", "8m", 0.1806, 0, 0.2679], ["Sc", "8n", 0.197, 0.2497, 0], ["Pd", "2a", 0, 0, 0], ["Pd", "2d", 0.5, 0, 0.5], ["Cu", "4e", 0.3587, 0, 0], ["Cu", "4h", 0, 0.1302, 0.5]]}}, "values": {"formation_energy_eV_per_atom": -0.308, "energy_above_hull_meV_per_atom": 49, "cohesive_energy_eV_per_atom": 4.31, "band_gap_eV": 0.0, "states_at_fermi_level_per_eV_per_atom": 0.86, "unenhanced_sommerfeld_coefficient_mJ_per_K2_per_mol_of_atoms": 2.02, "density_g_per_cm3": 4.68, "volume_Å3_per_atom": 19.86, "magnetic_order": "ferromagnetic", "kind_of_order_is_decided_in_this_method": false, "net_moment_μB_per_formula_unit": 0.76, "dimensions_of_bonding": 3, "is_polar": false, "nearest_neighbours_Å": {"Cu–Cu": 2.3, "Sc–Cu": 2.63, "Sc–Pd": 2.81}, "neighbours": {"Sc1": "3 Cu (1 at 2.63 and 2 at 2.80 Å), 1 Pd at 3.02 Å and 9 Sc at 3.11 to 3.38 Å", "Sc2": "3 Cu (2 at 2.89 and 1 at 2.91 Å), 2 Pd at 2.91 and 3.52 Å and 9 Sc at 3.18 to 3.31 Å", "Sc3": "2 Cu at 2.64 and 2.88 Å, 2 Pd at 2.81 and 2.83 Å and 9 Sc at 3.19 to 3.47 Å", "Pd1": "8 Sc (4 at 2.81 and 4 at 2.91 Å) and 2 Cu at 3.17 Å", "Pd2": "12 Sc (4 at 2.83, 4 at 3.02 and 4 at 3.52 Å) [distorted icosahedron]", "Cu1": "1 Cu at 2.47 Å, 8 Sc (2 at 2.64, 4 at 2.80 and 2 at 2.91 Å) and 1 Pd at 3.17 Å", "Cu2": "1 Cu at 2.30 Å and 8 Sc (2 at 2.63, 2 at 2.88 and 4 at 2.89 Å)"}, "lowest_mixture_of_other_formulas": [{"formula": "Sc2Cu", "space_group": "Pnma", "share_of_atoms": 0.667, "formation_energy_eV_per_atom": -0.205, "structure_is_by_analogy": true}, {"formula": "Sc2Pd", "space_group": "Fd-3m", "share_of_atoms": 0.333, "formation_energy_eV_per_atom": -0.662, "structure_is_from": "the Materials Project"}], "energy_above_that_mixture_meV_per_atom": 49}, "notes_on_the_results": {"notes": ["The magnetic order is undecided, since the lowest states are too close to rank with confidence. DFT often gives a metal weak moments that the real one lacks, so this one's may not be real."]}, "run_times": {"relaxation_and_ground_state": ["The learned potential PET-MAD, first guess at the structure, which DFT may not use (18 atoms): 17 s on 4 vCPUs (AMD EPYC).", "r²SCAN single point, 2 runs (18 atoms): 21 s (96 k-points, light settings) and 55 s (3×3×3 k-mesh, spin-polarised) on 4 vCPUs (Intel Xeon).", "r²SCAN single point, 12 runs (18 atoms): from 10 s to 2.6 min (both of those: 96 k-points, spin-polarised, light settings) on 16 vCPUs, summing to 7.5 min.", "r²SCAN relaxation (18 atoms, 96 k-points, spin-polarised, 6 steps): 30 s on 16 vCPUs (AMD EPYC).", "r²SCAN single point with band energies (18 atoms, 256 k-points, bands at 102 k-points, spin-polarised): 33 s on 16 vCPUs (AMD EPYC).", "Together these used 2.4 vCPU-hours."]}}